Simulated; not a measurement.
{"formula": "Rb2ReBr5F", "space_group": "I4mm", "property": "orbital make-up of the electronic states", "method": {"name": "r²SCAN+rVV10, with Löwdin's projections of the states", "program": "our DFT code", "known_error": "In our tests on 61 crystals, our DFT code and VASP agreed within 0.05 eV on a centre and 1 point on a share nine times in ten, but another choice of orbitals often changes a share by 10 to 60% of itself, and typically moves a centre by 0.1 eV, or by 0.3 for an early metal's d and 0.7 for a metal's p."}, "notes": ["Our DFT code projects the states on free atoms' orbitals, made orthogonal by Löwdin's method, and our own script averages over energy, so counts and shares are approximate.", "A shell's centre is the mean energy of the middle 80% of its filled states, over all its element's atoms, and its marks are the means around their 10% and 90% points. Its count includes its share of the bonds, so a formally empty shell has one too.", "What a shell has below the lowest energy that is counted, as in the 2s bands of N, O and F, is left out, so its count can be short.", "Energies are from the valence-band top, and states are counted down to −12 eV, or −17 for Rb 4p. A shell may have gaps between its marks, so its centre is a mean and needn't be a level. Weight in a distant band can pull a mark far out, and the centre too.", "The shares of the highest filled and the lowest empty state are means over any states that are degenerate with them. Those within 0.3 eV can differ, since a flatter band nearby can outweigh that state.", "The rest of the states lies in shells that aren't named, such as most elements' outer s, or in no orbital, as between the atoms. Most metals' empty p shells aren't projected on, so their neighbours' counts and shares take in part of that weight.", "These states are calculated without spin–orbit coupling, which would split Br 4p, Rb 4p and Re 5d.", "The remaining notes are on the crystal's structure and ground state.", "Without a U, the gap in r²SCAN+rVV10 of a compound with moments on an open d shell can be several times too narrow.", "The magnetic orders were compared without spin–orbit coupling, which is strong on Re, and can change which is lowest.", "r²SCAN+rVV10 can choose the wrong magnetic order, or give one to a crystal that really has none."], "values": {"filled_shells": {"Rb 4p": {"electrons_per_atom": 6.0, "centre_eV": -10.14, "lower_mark_eV": -10.2, "upper_mark_eV": -10.1}, "Re 5d": {"electrons_per_atom": 5.0, "centre_eV": -2.98, "lower_mark_eV": -5.2, "upper_mark_eV": -0.2}, "Br 4p": {"electrons_per_atom": 5.4, "centre_eV": -2.46, "lower_mark_eV": -4.4, "upper_mark_eV": -1.1}, "F 2p": {"electrons_per_atom": 5.6, "centre_eV": -4.49, "lower_mark_eV": -5.8, "upper_mark_eV": -2.2}}, "shares_within_0.3_eV_of_the_valence_band_top_percent": {"Re 5d": 55, "Br 4p": 34, "F 2p": 8, "the rest": 2}, "shares_within_0.3_eV_of_the_conduction_band_bottom_percent": {"Re 5d": 77, "Br 4p": 18, "F 2p": 1, "the rest": 4}, "shares_of_the_highest_filled_state_percent": {"Re 5d": 53, "Br 4p": 38, "F 2p": 8, "the rest": 1}, "shares_of_the_lowest_empty_state_percent": {"Re 5d": 78, "Br 4p": 17, "the rest": 5}}, "structure": {"cell": {"a": 7.353, "c": 10.092}, "sites": [["Rb", "4b", 0, 0.5, 0], ["Re", "2a", 0, 0, 0.2484], ["Br", "2a", 0, 0, 0.0007], ["Br", "8c", 0.2422, 0.2422, 0.2512], ["F", "2a", 0, 0, 0.4415]], "relaxed_in": "r²SCAN+rVV10", "starting_structure": "a calculated one from the Alexandria database"}, "ground_state": {"method": "r²SCAN+rVV10", "program": "our DFT code", "energy_above_hull_meV_per_atom": 36, "magnetic_order": "antiferromagnetic"}, "notes_on_the_results": {"notes": ["The highest energy at which Rb 4p holds most of the states is −10.08 eV, and the next band begins 4.10 eV above that."]}, "run_times": {"this_property": ["Our DFT code, r²SCAN+rVV10 single point with density of states (18 atoms, 48 k-points, 384-point k-mesh for the density of states, spin-polarised): 80 s on 16 vCPUs (Intel Xeon)."]}}